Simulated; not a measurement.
{"formula": "K5AmO5", "space_group": "C2/m", "property": "relaxed structure and formation energy", "method": {"name": "r²SCAN", "program": "dft", "known_error": "On compounds of Pa to Cm in our tests, with or without rVV10, it missed over 50 measured formation enthalpies by 0.07 to 0.08 eV per atom and 147 volumes by 2.2% on average."}, "notes": ["DFT took every step of the relaxation. No distortion of lower symmetry was looked for, except any that an order of spins or orbitals brings, so the crystal may be unstable against one.", "The values with spin–orbit coupling rest on a further run, with no atom moved and the spins started along c. All the others leave it out. With Pa to Cm we haven't tested the coupling's effect on the formation energy against measurement, and it can differ much between functionals and between programs.", "The hull is built from a list of measured and predicted phases of these elements, in the same method. Most of those were relaxed by a learned potential and then loosely by DFT, which in a few left the potential's cell as it was.", "In our tests the cohesive energies of Th to Cm missed by up to 1 eV per atom.", "The density takes Am's mass number as 243.", "A label such as K1 counts that element's sites, in the structure's order.", "The formation energy is relative to bcc K, distorted double hcp Am (antiferromagnetic in r²SCAN, unlike the real metal) and O₂ molecules.", "Our list of phases has no other structure of this formula, so none was compared.", "Nearly all the compounds of Am from which the hull is built are copies of like elements' compounds, so a missing competing phase is likelier than usual.", "A partly filled 5f shell has several states in r²SCAN, and a calculation can end in one that is up to 0.1 eV per atom above the lowest, with another gap and another ranking of the magnetic orders. In our tests against measurement, r²SCAN bound trivalent americium too weakly, by about 0.8 eV for each Am atom, and tetravalent by 0.4. So it can make americium divalent where it really isn't.", "The moments on americium are the spins alone, without the orbital moment, which opposes the spin and is usually as large or larger. The real moments on americium, and their order, may be quite different, or they may vanish.", "Americium has no stable isotope, so this crystal is radioactive.", "Its gap is called direct or indirect in the zone of the magnetic cell, which is twice as large as the crystal's primitive cell and folds its bands. r²SCAN puts the filled 5f levels of americium too high and the empty ones too low, so the real gap may be much wider than r²SCAN's, as it was by 1.5 to 2 eV in our tests of three dioxides.", "r²SCAN can choose the wrong magnetic order, or give one to a crystal that really has none."], "values": {"formation_energy_eV_per_atom": -1.848, "energy_above_hull_meV_per_atom": 13, "cohesive_energy_eV_per_atom": 3.73, "band_gap_eV": 0.81, "gap_is_direct": true, "least_direct_gap_eV": 0.81, "density_g_per_cm3": 4.14, "volume_Å3_per_atom": 18.91, "magnetic_order": "antiferromagnetic", "kind_of_order_is_decided_in_this_method": true, "net_moment_μB_per_formula_unit": 0.0, "formation_energy_with_spin_orbit_eV_per_atom": -1.9, "band_gap_with_spin_orbit_eV": 0.83, "dimensions_of_bonding": 3, "is_polar": false, "nearest_neighbours_Å": {"Am–O": 2.08, "K–O": 2.58}, "neighbours": {"K1": "4 O (2 at 2.58 and 2 at 2.63 Å) [KO₄, flat, with angles of 70, 110 and 180°]", "K2": "5 O at 2.60 to 3.01 Å [distorted KO₅ square pyramid]", "K3": "5 O at 2.58 to 2.80 Å", "Am": "6 O (2 at 2.08, 2 at 2.12 and 2 at 2.50 Å) [AmO₆ octahedron, uneven bonds]", "O1": "2 Am at 2.50 Å and 4 K (2 at 2.66 and 2 at 2.71 Å)", "O2 and O3": "1 Am at 2.08 to 2.12 Å and 5 K at 2.58 to 3.01 Å"}, "shortest_distances_of_other_pairs_Å": {"K–K": 3.3, "K–Am": 3.62}, "lowest_mixture_of_other_formulas": [{"formula": "K3AmO4", "space_group": "P2/c", "share_of_atoms": 0.727, "formation_energy_eV_per_atom": -2.121, "structure_is_by_analogy": true}, {"formula": "K2O", "space_group": "Fm-3m", "share_of_atoms": 0.273, "formation_energy_eV_per_atom": -1.167, "structure_is_from": "the Materials Project"}], "energy_above_that_mixture_meV_per_atom": 13}, "structure": {"cell": {"a": 12.193, "b": 4.999, "c": 7.247, "beta": 109.66}, "sites": [["K", "2a", 0, 0, 0], ["K", "4i", 0.3049, 0, 0.1903], ["K", "4i", 0.3272, 0, 0.6569], ["Am", "2c", 0, 0, 0.5], ["O", "2d", 0, 0.5, 0.5], ["O", "4i", 0.1261, 0, 0.3654], ["O", "4i", 0.1326, 0, 0.7793]], "relaxed_in": "r²SCAN", "before_relaxation": {"source": "a guess, made by putting other elements into a known structure and scaling its cell", "space_group": "C2/m", "cell": {"a": 12.321, "b": 4.976, "c": 7.31, "beta": 109}, "sites": [["K", "2a", 0, 0, 0], ["K", "4i", 0.3065, 0, 0.1843], ["K", "4i", 0.3228, 0, 0.6498], ["Am", "2c", 0, 0, 0.5], ["O", "2d", 0, 0.5, 0.5], ["O", "4i", 0.1251, 0, 0.3594], ["O", "4i", 0.1319, 0, 0.7759]]}}, "notes_on_the_results": {"notes": ["Through its 6 O, Am shares corners with 2 Am (Am–O–Am 180°). That count leaves out K."]}, "run_times": {"relaxation_and_ground_state": ["r²SCAN single point, 6 runs (11 atoms, spin-polarised): from 37 s (60 k-points, light settings) to 49 s (48 k-points) on 4 vCPUs (Intel Xeon), summing to 4.3 min.", "r²SCAN single point, 8 runs (spin-polarised): from 12 s (22 atoms, 36 k-points, light settings) to 59 s (22 atoms, 120 k-points) on 16 vCPUs, summing to 4.0 min.", "r²SCAN relaxation (11 atoms, 100 k-points, spin-polarised, 7 steps): 54 s on 16 vCPUs (Intel Xeon).", "r²SCAN single point with band energies, 3 runs (22 atoms, spin-polarised): from 44 s (36 k-points, bands at 14 k-points) to 2.7 min (120 k-points, bands at 149 k-points) on 16 vCPUs (Intel Xeon), summing to 5.0 min.", "r²SCAN+SOC single point with band energies (22 atoms, 36 k-points, bands at 14 k-points): 4.3 min on 16 vCPUs (Intel Xeon).", "Together these used 4.1 vCPU-hours."]}}